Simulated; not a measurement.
{"formula": "Ba2Sr2Mg3", "space_group": "R-3m", "property": "optical response and colour of a metal", "method": {"name": "r²SCAN", "program": "dft", "known_error": "In our tests on 21 metals, its reflectance near 633 nm missed the measured one by 4 percentage points in the median, but by 19 to 28 in copper, TiN and AuAl₂, and in an earlier test by 38 in VN."}, "notes": ["The spectrum is that of independent particles, without local fields or spin–orbit coupling. The free electrons' damping isn't calculated, but taken as 0.1 eV. The transitions between bands are smeared by 0.1 eV, and their lifetimes, which would smooth peaks and dips, are left out.", "A reflectance is a flat surface's at normal incidence, and the colour is that of its mirror reflection in daylight. They and ε are means over polarisations. The film is free-standing and has that mean ε, and the sunlight is AM1.5G. The sphere is far smaller than the wavelength, and a value for a range is a mean over photon energy. The dip is the lowest clear local minimum from 390 to 750 nm, and its place is only rough.", "The lowest plasmon is taken as the first energy at which ε₁ rises through zero with an ε₂ under 2, or under 5 if that zero is sharp. The strongest peak of energy loss can lie far higher."], "values": {"unscreened_plasma_energy_of_free_electrons_eV": 2.25, "least_unscreened_plasma_energy_over_polarisations_eV": 2.12, "polarisation_of_plasmon_and_onset": "none, as they are those of the mean ε", "lowest_plasmon_eV": 7.54, "interband_onset_eV": null, "reflectance_percent": {"450 nm": 47, "550 nm": 50, "633 nm": 52, "650 nm": 52}, "permittivity_at_633_nm": {"ε1": -3.8, "ε2": 8.6}, "dip_in_reflectance": {"wavelength_nm": 420, "reflectance_percent": 45}, "interband_ε2": {"0.5 eV": 99, "0.75 eV": 42, "1 eV": 19, "1.25 eV": 12, "1.5 eV": 9.4, "2 eV": 8.4, "3 eV": 5.7, "5 eV": 1.6}, "plasmonic_quality_−ε1/ε2_at_633_nm": 0.45, "colour_CIELAB": {"L*": 76, "a*": 0, "b*": 3, "C*": 3}, "sunlight_absorbed_by_an_opaque_piece_percent": 39, "daylight_through_a_10_nm_film_percent": 46, "width_of_hyperbolic_range_eV": 0.0, "absorption_of_a_small_sphere_in_water_um2_per_um3": {"400 to 700 nm": 39, "700 to 1350 nm": 10}, "mean_interband_ε2_from_800_to_2500_nm": 30}, "structure": {"cell": {"a": 6.142, "c": 28.797}, "sites": [["Ba", "6c", 0, 0, 0.3805], ["Sr", "6c", 0, 0, 0.1268], ["Mg", "3a", 0, 0, 0], ["Mg", "6c", 0, 0, 0.2528]], "relaxed_in": "r²SCAN", "starting_structure": "a calculated one from the Alexandria database"}, "ground_state": {"method": "r²SCAN", "program": "dft", "energy_above_hull_meV_per_atom": 106, "magnetic_order": "none"}, "notes_on_the_results": {"notes": ["The free electrons' plasma energy is 2.25 eV (2.3 across c and 2.1 along c). With the transitions between bands, the lowest plasmon lies at 7.54 eV, where the mean ε₁ rises through zero and ε₂, with the free electrons' part, is 0.37. By axis, the lowest plasmons are: 7.56 eV across c and 7.50 eV (a zero at 0.21 eV is too damped) along c.", "The mean ε₂ of the transitions between bands is already over 1 at 0.3 eV, the lowest energy that is looked at, so no onset is given. A clear window, in which it stays under 1 just above the plasmon, is looked for only where the plasmon lies under 5 eV.", "At 633 nm, depending on the polarisation, it reflects 51% across c and 54% along c, a contrast of 3 points.", "Between 0.5 and 5 eV, a small sphere of it in water absorbs with its most prominent peak at 4.48 eV, where its cross-section for each volume is 156 μm² per μm³ and ε is −2.1 + 1.9i for the polarisation that absorbs most. The sphere's plasmon needs ε₁ near −3.5 and a small ε₂.", "From 0.3 eV, the lowest energy that is looked at, to 0.49 eV, ε₁ is negative for one polarisation and positive for another. But to count as hyperbolic it has to be larger in size than ε₂ in both, and no such range is 0.05 eV wide. Within that stretch it comes nearest at 0.42 eV, where ε is −28 + 115i across c and 29 + 115i along c."]}, "run_times": {"this_property": ["r²SCAN single point with independent-particle optics (7 atoms, 196 k-points, 138 bands, k·p interpolation between the k-points): 1.7 min on 4 vCPUs (Intel Xeon)."]}}